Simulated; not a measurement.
{"formula": "Sr16Ru15O48", "space_group": "P-1", "property": "orbital make-up of the electronic states", "method": {"name": "r²SCAN, with Löwdin's projections of the states", "program": "our DFT code", "known_error": "In our tests on 61 crystals, our DFT code and VASP agreed within 0.05 eV on a centre and 1 point on a share nine times in ten, but another choice of orbitals often changes a share by 10 to 60% of itself, and typically moves a centre by 0.1 eV, or by 0.3 for an early metal's d and 0.7 for a metal's p."}, "notes": ["Our DFT code projects the states on free atoms' orbitals, made orthogonal by Löwdin's method, and our own script averages over energy, so counts and shares are approximate.", "A shell's centre is the mean energy of the middle 80% of its filled states, over all its element's atoms, and its marks are the means around their 10% and 90% points. Its count includes its share of the bonds, so a formally empty shell has one too.", "What a shell has below the lowest energy that is counted, as in the 2s bands of N, O and F, is left out, so its count can be short.", "Energies are from the Fermi level, and states are counted down to −12 eV. A shell may have gaps between its marks, so its centre is a mean and needn't be a level. Weight in a distant band can pull a mark far out, and the centre too.", "Densities of states are of both spins, and are converged to about 5%, except beside narrow peaks and in dips. Those at the Fermi level are averaged over about 0.1 eV, so beside a steep edge they take in its tail.", "The rest of the states lies in shells that aren't named, such as most elements' outer s, or in no orbital, as between the atoms. Most metals' empty p shells aren't projected on, so their neighbours' counts and shares take in part of that weight.", "The empty d shell of Sr is projected on for the shares, and not for the counts.", "The d shell of Sr is wide enough to take in part of the neighbours' states, so its weight at the Fermi level can be too high.", "The remaining notes are on the crystal's structure and ground state.", "Without a U, r²SCAN can turn an insulating oxide or halide with moments into a metal.", "r²SCAN can give a metal moments that are too large, or that the real one lacks, and can choose the wrong order."], "caution": "The crystal's structure or ground state is in some doubt; see the notes after the results.", "values": {"filled_shells": {"Ru 4d": {"electrons_per_atom": 5.8, "centre_eV": -4.29, "lower_mark_eV": -7.3, "upper_mark_eV": -0.7}, "O 2p": {"electrons_per_atom": 5.0, "centre_eV": -4.13, "lower_mark_eV": -6.8, "upper_mark_eV": -1.7}}, "states_at_the_fermi_level_per_eV_per_atom": 0.18, "mean_states_per_eV_per_atom_in_ranges_from_the_fermi_level": {"−1.5 to 0 eV": 0.38, "−0.3 to 0 eV": 0.19, "0 to 0.3 eV": 0.23, "0 to 1.5 eV": 0.35}, "shares_at_the_fermi_level_percent": {"Ru 4d": 64, "O 2p": 32, "Sr 4d": 2, "the rest": 2}, "states_at_the_fermi_level_per_eV_per_atom_of_its_element": {"Sr 4d": 0.017, "Ru 4d": 0.62, "O 2p": 0.096}}, "structure": {"cell": {"a": 7.85, "b": 7.846, "c": 15.747, "alpha": 89.88, "beta": 90.1, "gamma": 89.65}, "sites": [["Sr", "2i", 0.2609, 0.2411, 0.1261], ["Sr", "2i", 0.2389, 0.7639, 0.8729], ["Sr", "2i", 0.2353, 0.2611, 0.8744], ["Sr", "2i", 0.2589, 0.7389, 0.125], ["Sr", "2i", 0.2687, 0.7291, 0.6157], ["Sr", "2i", 0.2593, 0.74, 0.3845], ["Sr", "2i", 0.2712, 0.264, 0.616], ["Sr", "2i", 0.2625, 0.2676, 0.3842], ["Ru", "1a", 0, 0, 0], ["Ru", "1b", 0, 0, 0.5], ["Ru", "1c", 0, 0.5, 0], ["Ru", "1d", 0.5, 0, 0], ["Ru", "1e", 0.5, 0.5, 0], ["Ru", "1f", 0.5, 0, 0.5], ["Ru", "1g", 0, 0.5, 0.5], ["Ru", "2i", -0.0003, 0.0028, 0.7459], ["Ru", "2i", -0.0002, 0.4975, 0.2517], ["Ru", "2i", 0.4999, 0.5008, 0.7503], ["Ru", "2i", 0.5003, 0.998, 0.2505], ["O", "2i", -0.0211, 0.4711, 0.1256], ["O", "2i", -0.0135, 0.4598, 0.6268], ["O", "2i", 0.0254, 0.0287, 0.1258], ["O", "2i", 0.0306, 0.0449, 0.6235], ["O", "2i", 0.0059, 0.7546, 0.5224], ["O", "2i", 0.0301, 0.7496, 0.0135], ["O", "2i", 0.0356, 0.7513, 0.7331], ["O", "2i", 0.0313, 0.7483, 0.2331], ["O", "2i", 0.238, 0.495, 0.504], ["O", "2i", 0.2485, 0.0046, 0.4817], ["O", "2i", 0.2496, 0.0299, 0.9862], ["O", "2i", 0.2489, 0.0339, 0.2663], ["O", "2i", 0.2508, 0.4689, 0.012], ["O", "2i", 0.2493, 0.4653, 0.2394], ["O", "2i", 0.2494, 0.0313, 0.7658], ["O", "2i", 0.2495, 0.4657, 0.7427], ["O", "2i", 0.4644, 0.7511, 0.2597], ["O", "2i", 0.4688, 0.7494, 0.9862], ["O", "2i", 0.4686, 0.7509, 0.7622], ["O", "2i", 0.4968, 0.7605, 0.4952], ["O", "2i", 0.4646, 0.9838, 0.626], ["O", "2i", 0.4696, 0.9793, 0.1255], ["O", "2i", 0.5114, 0.5118, 0.6342], ["O", "2i", 0.5204, 0.5274, 0.1229]], "relaxed_in": "r²SCAN", "starting_structure": "a calculated one from the Materials Project"}, "ground_state": {"method": "r²SCAN", "program": "our DFT code", "energy_above_hull_meV_per_atom": 12, "magnetic_order": "ferrimagnetic", "kind_of_order_is_decided_in_this_method": false}, "notes_on_the_results": {"notes": ["Within 1.5 eV of the Fermi level the density of states, per eV and atom and averaged over about 0.1 eV, is highest (0.57) at −1.05 eV. It stays above half of that from −1.53 to −0.43 eV, which reaches beyond those 1.5 eV. Within 1.5 eV of the Fermi level it is lowest (0.18) at −0.10 eV.", "The remaining notes are on the crystal's structure and ground state.", "The crystal's relaxation moved far from the starting structure.", "The magnetic order is undecided, since the lowest states are too close to rank with confidence.", "The ground state leaves out spin–orbit coupling, which is strong on Ru, and can change or remove the moments, and with them the order and any gap."]}, "run_times": {"this_property": ["Our DFT code, r²SCAN single point with density of states, 2 runs (79 atoms, 75 k-points, 405-point k-mesh for the density of states, spin-polarised): 63 to 71 min each on 16 vCPUs (AMD EPYC).", "Of these, the runs added for the analysis of the shells (methods run: r²SCAN) used 17 vCPU-hours.", "Of these, the runs added for the analysis of the Fermi level (methods run: r²SCAN) used 19 vCPU-hours.", "A calculation may also rest on runs that weren't added for it."]}}